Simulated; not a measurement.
{"formula": "Ta2PtTe6", "space_group": "C2/m", "property": "Bader charges", "method": {"name": "r²SCAN+rVV10, with Bader's analysis of the density", "program": "our DFT code", "known_error": "In our tests on over 100 crystals, our DFT code's and VASP's mean charges of an element differed by 0.01 e in the median, and by about 0.3 e at most, in perchlorates, where our DFT code's match a calculation with all the electrons."}, "notes": ["Sites are numbered by element in the order of the structure's list, and are given only where an element's atoms differ by 0.05 e or more.", "A Bader charge is not an oxidation state: in a salt it's usually smaller, and in an alloy it also counts how the atoms share the space.", "Our own script averages the atoms' charges, and gives any maximum of the density on a bond between two like atoms of a non-metal or metalloid to those atoms.", "Electrons between the atoms, as in an electride, count as an atom's unless the density has a maximum there.", "The values leave out spin–orbit coupling."], "values": {"mean_charges_e": {"Pt": -0.43, "Ta": 1.17, "Te": -0.32}, "charges_of_unlike_sites_e": {"Te1": -0.63, "Te2": -0.31, "Te3": -0.01}, "mean_basin_volumes_Å3": {"Pt": 20.1, "Ta": 15.9, "Te": 32.4}}, "structure": {"cell": {"a": 17.14, "b": 3.7, "c": 8.071, "beta": 105.87}, "sites": [["Pt", "2a", 0, 0, 0], ["Ta", "4i", 0.3139, 0, 0.6198], ["Te", "4i", 0.1504, 0, 0.6065], ["Te", "4i", 0.1635, 0, 0.1037], ["Te", "4i", 0.4866, 0, 0.7554]], "relaxed_in": "r²SCAN+rVV10", "starting_structure": "a calculated one from the Alexandria database"}, "ground_state": {"method": "r²SCAN+rVV10", "program": "our DFT code", "energy_above_hull_meV_per_atom": 31, "magnetic_order": "none"}, "run_times": {"this_property": ["Our DFT code, r²SCAN+rVV10 single point with Bader charges (9 atoms, 405 k-points): 20 s on 16 vCPUs (AMD EPYC)."]}}